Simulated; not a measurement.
{"formula": "BaCaAg2P2", "space_group": "P-3m1", "property": "elastic stiffness", "method": {"name": "r²SCAN, from the stresses under strains of about 1% with the atoms relaxed, at 0 K", "program": "dft", "known_error": "In our tests of r²SCAN on semiconductors and insulators without moments, the bulk modulus was typically 6% from the measured one (167 crystals), and the shear modulus 4%, mostly too high (57). The strained cells have tetrahedra with Blöchl's correction."}, "notes": ["The constants are the independent ones, in Voigt's notation, with x along a and y in the plane of a and b.", "The first three moduli are a polycrystal's, as Hill's means of Reuss's and Voigt's bounds, and they give the sound speeds and the Debye temperature. The hydrostatic bulk modulus is a single crystal's, in the limit of zero pressure. The minimum conductivity is Cahill's estimate of what vibrations alone would carry in the same solid fully disordered, at high temperature, and isn't the crystal's.", "An elastically stable crystal can still have unstable vibrations."], "caution": "The crystal's structure or ground state is in some doubt; see the notes after the results.", "values": {"bulk_modulus_GPa": 61.8, "shear_modulus_GPa": 37.3, "young_modulus_GPa": 93.2, "poisson_ratio": 0.25, "elastically_stable": true, "elastic_constants_GPa": {"C11": 139, "C12": 47.8, "C13": 31.7, "C33": 80.9, "C44": 33.6, "C14": 9.8}, "density_g_per_cm3": 5.4, "hydrostatic_bulk_modulus_GPa": 59.0, "bulk_modulus_bounds_GPa": [59.0, 64.5], "shear_modulus_bounds_GPa": [35.7, 39.0], "universal_anisotropy_index": 0.55, "bulk_over_shear_modulus": 1.65, "young_moduli_along_x_y_z_GPa": [111, 111, 70.1], "linear_compressibilities_along_x_y_z_per_TPa": [3.76, 3.76, 9.41], "longitudinal_sound_speed_km_per_s": 4.54, "transverse_sound_speed_km_per_s": 2.63, "mean_sound_speed_km_per_s": 2.92, "debye_temperature_K": 304, "minimum_lattice_thermal_conductivity_W_per_m_K": 0.67}, "structure": {"cell": {"a": 4.416, "c": 8.282}, "sites": [["Ba", "1a", 0, 0, 0], ["Ca", "1b", 0, 0, 0.5], ["Ag", "2d", "1/3", "2/3", 0.2839], ["P", "2d", "1/3", "2/3", 0.7288]], "relaxed_in": "r²SCAN", "starting_structure": "a calculated one from the Alexandria database"}, "ground_state": {"method": "r²SCAN", "program": "dft", "energy_above_hull_meV_per_atom": 11, "magnetic_order": "none"}, "notes_on_the_results": {"notes": ["The remaining notes are on the crystal's structure and ground state.", "In r²SCAN, a gap as narrow as this crystal's is often half the real one, or less."]}, "run_times": {"this_property": ["r²SCAN relaxation in a fixed cell for the elastic constants, 4 runs (6 atoms, 1,800 k-points, 3 steps): 23 to 29 s each on 16 vCPUs (AMD EPYC), summing to 1.7 min."]}}